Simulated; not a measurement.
{"formula": "CsRbPtSe2", "space_group": "Imm2", "property": "effective masses", "method": {"name": "r²SCAN+rVV10 without spin–orbit coupling or phonons, as the bare bands' conductivity masses, averaged over each edge's carriers at 300 K", "program": "The DFT code and BoltzTraP2 26.3.1", "known_error": "In our tests against HSE06 with spin–orbit coupling, r²SCAN's mean masses were 8% off for the electrons of 12 semiconductors and 13% off for the holes of nine, which were mostly too light."}, "notes": ["A carrier's mass is the harmonic mean over directions.", "The distance to the next band is the least at one k-point, among the states within 0.1 eV of the edge.", "Coordinates of k are in the reciprocal axes of the conventional cell.", "The remaining notes are on the crystal's structure and ground state.", "The gap in r²SCAN+rVV10 is typically 20 to 30% too narrow, by our tests."], "values": {"electron_mass_mₑ": 0.84, "electron_masses_by_direction_mₑ": {"along a": 0.47, "along b": 0.8, "along c": 5.3}, "electron_density_of_states_mass_mₑ": 2.7, "effective_density_of_conduction_states_at_300_K_per_cm3": 1.1e+20, "conduction_bottom_at": "near k = (0.27, 0.48, 0)", "distance_to_the_next_conduction_band_eV": 1.75, "hole_mass_mₑ": 1.2, "hole_masses_by_direction_mₑ": {"along a": 0.91, "along b": 0.94, "along c": 2.8}, "hole_density_of_states_mass_mₑ": 1.3, "effective_density_of_valence_states_at_300_K_per_cm3": 3.7e+19, "valence_top_at": "Γ", "distance_to_the_next_valence_band_eV": 0.8}, "structure": {"cell": {"a": 3.804, "b": 7.688, "c": 10.349}, "sites": [["Cs", "2a", 0, 0, 0], ["Rb", "2a", 0, 0, 0.3925], ["Pt", "2b", 0, 0.5, 0.1935], ["Se", "4d", 0, 0.21, 0.6934]], "relaxed_in": "r²SCAN+rVV10", "starting_structure": "a calculated one from the Open Quantum Materials Database"}, "ground_state": {"method": "r²SCAN+rVV10", "program": "dft", "energy_above_hull_meV_per_atom": 8, "magnetic_order": "none"}, "run_times": {"this_property": ["r²SCAN+rVV10 single point with band energies, 3 runs (5 atoms, 72 k-points): from 13 s (bands at 77 k-points) to 14 s (bands at 1 k-point) on 4 vCPUs (Intel Xeon), summing to 41 s.", "r²SCAN+rVV10 single point with band energies, 4 runs (5 atoms, 72 k-points): from 7 s (bands at 320 k-points) to 10 s (bands at 256 k-points) on 16 vCPUs, summing to 34 s.", "BoltzTraP2, band interpolation and Boltzmann transport (5 atoms, 2 bands, 633 irreducible k-points): 37 s on 4 vCPUs (Intel Xeon).", "Together these used 14 vCPU-minutes."]}}